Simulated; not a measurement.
{"formula": "Rb3GaO3", "space_group": "C2/m", "property": "band gap", "method": {"name": "HSE06, without phonons or spin–orbit coupling, but for the values that name the coupling", "program": "dft"}, "values": {"band_gap_eV": 4.09, "gap_type": "direct", "valence_top_at": "Γ", "conduction_bottom_at": "Γ", "least_direct_gap_eV": 4.09, "band_gap_with_spin_orbit_eV": 4.09}, "structure": {"cell": {"a": 7.403, "b": 11.461, "c": 6.795, "beta": 103.7}, "sites": [["Rb", "4g", 0, 0.1935, 0], ["Rb", "4h", 0, 0.2624, 0.5], ["Rb", "4i", 0.3719, 0, 0.1539], ["Ga", "4i", 0.1644, 0, 0.6483], ["O", "4i", 0.097, 0, 0.356], ["O", "8j", 0.2163, 0.368, 0.2342]], "relaxed_in": "r²SCAN", "starting_structure": "a calculated one from the Materials Project"}, "ground_state": {"method": "r²SCAN", "program": "dft", "energy_above_hull_meV_per_atom": 0, "band_gap_eV": 3.15, "magnetic_order": "none"}, "notes_on_the_results": {"notes": ["Spin–orbit coupling doesn't change the gap in r²SCAN on this structure, and so is taken not to change HSE06's."], "on_the_method": {"known_error": "In our tests on crystals other than halides to which it gave 4 to 6 eV, HSE06 missed 14 measured band gaps by 0.4 eV on average, nearly always too narrow, and 28 edges of absorption by as much, either way."}}, "run_times": {"this_property": ["HSE06 single point with band energies (14 atoms, 3×3×3 k-mesh, bands at 5 k-points): 13 s on 16 vCPUs (AMD EPYC).", "r²SCAN+SOC single point with band energies (14 atoms, 36 k-points, with a search for the band edges over many further k-points): 15 s on 16 vCPUs (AMD EPYC).", "Together these used 7.5 vCPU-minutes.", "Of these, the runs added for a study of the band edges with spin–orbit coupling (methods run: r²SCAN+SOC) used 4.0 vCPU-minutes.", "A calculation may also rest on runs that weren't added for it."]}}